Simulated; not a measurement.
{"formula": "PdPt3Si2", "space_group": "Pmc2_1", "property": "optical response and colour of a metal", "method": {"name": "r²SCAN", "program": "dft", "known_error": "In our tests on 21 metals, its reflectance near 633 nm missed the measured one by 4 percentage points in the median, but by 19 to 28 in copper, TiN and AuAl₂, and in an earlier test by 38 in VN."}, "notes": ["The spectrum is that of independent particles, without local fields or spin–orbit coupling. The free electrons' damping isn't calculated, but taken as 0.1 eV. The transitions between bands are smeared by 0.1 eV, and their lifetimes, which would smooth peaks and dips, are left out.", "A reflectance is a flat surface's at normal incidence, and the colour is that of its mirror reflection in daylight. They and ε are means over polarisations. The film is free-standing and has that mean ε, and the sunlight is AM1.5G. The sphere is far smaller than the wavelength, and a value for a range is a mean over photon energy.", "The lowest plasmon is taken as the first energy at which ε₁ rises through zero with an ε₂ under 2, or under 5 if that zero is sharp. The strongest peak of energy loss can lie far higher. Over 8 eV ε₁ often grazes zero, so the plasmon can be many eV wide, and another zero could have counted. Its energy hasn't been tested against measurement."], "structure": {"cell": {"a": 3.735, "b": 7.297, "c": 6.416}, "sites": [["Pd", "2a", 0, 0.0885, 0], ["Pt", "2a", 0, 0.3308, 0.3989], ["Pt", "2b", 0.5, 0.1721, 0.6702], ["Pt", "2b", 0.5, 0.3921, 0.0599], ["Si", "2a", 0, 0.3666, 0.7836], ["Si", "2b", 0.5, 0.1311, 0.2915]], "relaxed_in": "r²SCAN", "starting_structure": "a calculated one from the Alexandria database"}, "values": {"unscreened_plasma_energy_of_free_electrons_eV": 3.32, "least_unscreened_plasma_energy_over_polarisations_eV": 2.54, "polarisation_of_plasmon_and_onset": "along a", "lowest_plasmon_eV": 21.62, "interband_onset_eV": null, "reflectance_percent": {"450 nm": 49, "550 nm": 54, "633 nm": 57, "650 nm": 57}, "permittivity_at_633_nm": {"ε1": 1.3, "ε2": 26}, "interband_ε2": {"0.5 eV": 37, "0.75 eV": 22, "1 eV": 20, "1.25 eV": 31, "1.5 eV": 30, "2 eV": 25, "3 eV": 14, "5 eV": 8.4}, "colour_CIELAB": {"L*": 79, "a*": 1, "b*": 6, "C*": 6}, "sunlight_absorbed_by_an_opaque_piece_percent": 45, "daylight_through_a_10_nm_film_percent": 22, "width_of_hyperbolic_range_eV": 0.0, "absorption_of_a_small_sphere_in_water_um2_per_um3": {"400 to 700 nm": 14, "700 to 1350 nm": 4.0}, "mean_interband_ε2_from_800_to_2500_nm": 27}, "ground_state": {"method": "r²SCAN", "program": "dft", "energy_above_hull_meV_per_atom": 54, "magnetic_order": "none"}, "notes_on_the_results": {"notes": ["The free electrons' plasma energy is 3.32 eV (3.8 along a, 2.5 along b and 3.5 along c). The plasmon is given for light polarised along a, where the crystal conducts best. That polarisation's ε₁ first rises through zero at 1.00 eV, but with an ε₂ of 18 that is too damped to count as a plasmon. The lowest zero that is sharp, or has little loss, is the plasmon at 21.62 eV.", "Up to 8 eV, the mean ε₂ of the transitions between bands has a local peak of 32 at 1.4 eV. For light polarised along a, the ε₂ of the transitions between bands is already over 1 at 0.3 eV, the lowest energy that is looked at, so no onset is given. A clear window, in which it stays under 1 just above the plasmon, is looked for only where the plasmon lies under 5 eV.", "At 633 nm, by axis, ε is −0.60 + 27i along a, 1.5 + 27i along b and 2.9 + 26i along c. Depending on the polarisation, it reflects 59% along a, 57% along b and 56% along c, a contrast of 2 points by the unrounded values.", "The absorption of a small sphere of it in water has no strong, clear peak between 0.5 and 5 eV, but rises to 46 μm² per μm³ by 5 eV. The sphere's plasmon needs ε₁ near −3.5 and a small ε₂.", "From 1.94 eV to 2.86 eV, ε₁ is negative for one polarisation and positive for another, and that is the widest of several such stretches. But to count as hyperbolic it has to be larger in size than ε₂ in both, and no such range is 0.05 eV wide. Within that stretch it comes nearest at 2.44 eV, where ε is −3.0 + 15i along a, 0.95 + 17i along b and 2.9 + 18i along c."]}, "run_times": {"this_property": ["r²SCAN single point with independent-particle optics (12 atoms, 360 k-points, 180-point k-mesh for the optics, 176 bands, k·p interpolation between the k-points): 2.3 min on 4 vCPUs (AMD EPYC)."]}}